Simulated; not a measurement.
{"formula": "Ga2Ti7O6", "space_group": "C2/m", "property": "band gap", "method": {"name": "HSE06, without phonons or spin–orbit coupling", "program": "dft", "known_error": "In our tests HSE06 closed several narrow gaps, of up to 0.3 eV, and an optical one of 0.75 eV. A zero can also be false where the real crystal has a lower symmetry."}, "notes": ["The calculation keeps the crystal's symmetry, so it could miss a gap that needs orbitals or charges to order, or atoms to pair."], "structure": {"cell": {"a": 17.242, "b": 2.964, "c": 7.214, "beta": 105.86}, "sites": [["Ga", "4i", 0.0619, 0, 0.6874], ["Ti", "2a", 0, 0, 0], ["Ti", "4i", 0.2101, 0, 0.6542], ["Ti", "4i", 0.3385, 0, 0.0394], ["Ti", "4i", 0.4259, 0, 0.6195], ["O", "4i", 0.2343, 0, 0.1475], ["O", "4i", 0.3108, 0, 0.5414], ["O", "4i", 0.4193, 0, 0.883]], "relaxed_in": "r²SCAN", "starting_structure": "a calculated one from the Open Quantum Materials Database"}, "values": {"band_gap_eV": 0.0}, "ground_state": {"method": "r²SCAN", "program": "dft", "energy_above_hull_meV_per_atom": 0, "band_gap_eV": 0.0, "magnetic_order": "none"}, "run_times": {"this_property": ["HSE06 single point with band energies (15 atoms, 96 k-points, bands at 9 k-points): 96 min on 16 vCPUs (AMD EPYC).", "HSE06 single point (15 atoms, 96 k-points): 67 min on 16 vCPUs (AMD EPYC).", "Together these used 43 vCPU-hours."]}}